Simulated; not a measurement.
{"formula": "Bi2Te2S", "space_group": "R3m", "property": "orbital make-up of the electronic states", "method": {"name": "r²SCAN+rVV10, with Löwdin's projections of the states", "program": "our DFT code", "known_error": "In our tests on 61 crystals, our DFT code and VASP agreed within 0.05 eV on a centre and 1 point on a share nine times in ten, but another choice of orbitals often changes a share by 10 to 60% of itself, and typically moves a centre by 0.1 eV, or by 0.3 for an early metal's d and 0.7 for a metal's p."}, "notes": ["Our DFT code projects the states on free atoms' orbitals, made orthogonal by Löwdin's method, and our own script averages over energy, so counts and shares are approximate.", "A shell's centre is the mean energy of the middle 80% of its filled states, over all its element's atoms, and its marks are the means around their 10% and 90% points. Its count includes its share of the bonds, so a formally empty shell has one too.", "Energies are from the valence-band top, and states are counted down to −17 eV. A shell may have gaps between its marks, so its centre is a mean and needn't be a level. Weight in a distant band can pull a mark far out, and the centre too.", "The shares of the highest filled and the lowest empty state are means over any states that are degenerate with them. Those within 0.3 eV can differ, since a flatter band nearby can outweigh that state.", "The rest of the states lies in shells that aren't named, such as most elements' outer s, or in no orbital, as between the atoms.", "These states are calculated without spin–orbit coupling, which would split Bi 6p and Te 5p, and could mix or swap the make-up of the band edges.", "The remaining notes are on the crystal's structure and ground state.", "Without spin–orbit coupling, the gap in r²SCAN+rVV10 of a compound of Pb, Bi or Po can be far wider than the real one, as it is in PbTe and Bi₂Te₃.", "With spin–orbit coupling a gap in r²SCAN+rVV10 is usually too narrow, so it needn't be nearer the real one than the gap without."], "structure": {"cell": {"a": 4.272, "c": 30.088}, "sites": [["Bi", "3a", 0, 0, 0], ["Bi", "3a", 0, 0, 0.1934], ["Te", "3a", 0, 0, 0.3917], ["Te", "3a", 0, 0, 0.5951], ["S", "3a", 0, 0, 0.8171]], "relaxed_in": "r²SCAN+rVV10", "starting_structure": "a calculated one from the Alexandria database"}, "values": {"filled_shells": {"Bi 6s": {"electrons_per_atom": 2.0, "centre_eV": -10.6, "lower_mark_eV": -13.1, "upper_mark_eV": -4.2}, "Bi 6p": {"electrons_per_atom": 2.5, "centre_eV": null, "lower_mark_eV": null, "upper_mark_eV": -1.7}, "Te 5s": {"electrons_per_atom": 1.9, "centre_eV": -10.62, "lower_mark_eV": -12.4, "upper_mark_eV": -7.3}, "Te 5p": {"electrons_per_atom": 4.3, "centre_eV": -2.14, "lower_mark_eV": -5.0, "upper_mark_eV": -0.6}, "S 3p": {"electrons_per_atom": 4.6, "centre_eV": -2.45, "lower_mark_eV": -4.8, "upper_mark_eV": -0.7}}, "shares_within_0.3_eV_of_the_valence_band_top_percent": {"Te 5p": 60, "S 3p": 20, "Bi 6s": 9, "Bi 6p": 7, "Te 5s": 1, "the rest": 2}, "shares_within_0.3_eV_of_the_conduction_band_bottom_percent": {"Bi 6p": 67, "Te 5p": 16, "Te 5s": 6, "S 3p": 2, "Bi 6s": 1, "the rest": 8}, "shares_of_the_highest_filled_state_percent": {"Te 5p": 61, "S 3p": 25, "Bi 6s": 8, "Bi 6p": 3, "Te 5s": 1, "the rest": 2}, "shares_of_the_lowest_empty_state_percent": {"Bi 6p": 67, "Te 5s": 16, "Te 5p": 5, "S 3p": 2, "Bi 6s": 1, "the rest": 8}}, "ground_state": {"method": "r²SCAN+rVV10", "program": "our DFT code", "energy_above_hull_meV_per_atom": 51, "magnetic_order": "none"}, "notes_on_the_results": {"notes": ["Part of Bi 6p lies far down, among the s bands, which pull its lower mark down to −9.8 eV, and can pull its centre too, which comes out at −3.73 eV, so neither is given as a value.", "The remaining notes are on the crystal's structure and ground state.", "The crystal lies 51 meV per atom above another structure of this formula, a measured one (COD 9012420) in space group R-3m."]}, "run_times": {"this_property": ["Our DFT code, r²SCAN+rVV10 single point with density of states (5 atoms, 7×7×7 k-mesh, 15×15×15 k-mesh for the density of states): 24 s on 16 vCPUs (AMD EPYC)."]}}